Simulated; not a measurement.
{"formula": "LaPdCuP2", "space_group": "I-4m2", "property": "orbital make-up of the electronic states", "method": {"name": "r²SCAN, with Löwdin's projections of the states", "program": "our DFT code", "known_error": "In our tests on 61 crystals, our DFT code and VASP agreed within 0.05 eV on a centre and 1 point on a share nine times in ten, but another choice of orbitals often changes a share by 10 to 60% of itself, and typically moves a centre by 0.1 eV, or by 0.3 for an early metal's d and 0.7 for a metal's p."}, "notes": ["Our DFT code projects the states on free atoms' orbitals, made orthogonal by Löwdin's method, and our own script averages over energy, so counts and shares are approximate.", "A shell's centre is the mean energy of the middle 80% of its filled states, over all its element's atoms, and its marks are the means around their 10% and 90% points. Its count includes its share of the bonds, so a formally empty shell has one too.", "Energies are from the Fermi level, and states are counted down to −12 eV, or −17 for La 5d and P 3p. A shell may have gaps between its marks, so its centre is a mean and needn't be a level. Weight in a distant band can pull a mark far out, and the centre too.", "Densities of states are of both spins, and are converged to about 5%, except beside narrow peaks and in dips. Those at the Fermi level are averaged over about 0.1 eV, so beside a steep edge they take in its tail.", "The rest of the states lies in shells that aren't named, such as most elements' outer s, or in no orbital, as between the atoms. Most metals' empty p shells aren't projected on, so their neighbours' counts and shares take in part of that weight.", "The d shell of La is wide enough to take in part of the neighbours' states, so its weight in the filled states and at the Fermi level can be too high.", "The f shell of La is empty in the free atom, so its count is mixed in from other states, and its weight in the filled states and at the Fermi level depends much on the projection."], "values": {"filled_shells": {"La 5d": {"electrons_per_atom": 2.2, "centre_eV": -3.8, "lower_mark_eV": null, "upper_mark_eV": -0.9}, "La 4f": {"electrons_per_atom": 0.2, "centre_eV": -2.36, "lower_mark_eV": -6.1, "upper_mark_eV": -0.3}, "Pd 4d": {"electrons_per_atom": 9.2, "centre_eV": -4.15, "lower_mark_eV": -6.2, "upper_mark_eV": -2.0}, "Cu 3d": {"electrons_per_atom": 9.7, "centre_eV": -3.8, "lower_mark_eV": -5.0, "upper_mark_eV": -2.4}, "P 3p": {"electrons_per_atom": 3.7, "centre_eV": -4.81, "lower_mark_eV": -7.4, "upper_mark_eV": -1.5}}, "states_at_the_fermi_level_per_eV_per_atom": 0.33, "mean_states_per_eV_per_atom_in_ranges_from_the_fermi_level": {"−1.5 to 0 eV": 0.26, "−0.3 to 0 eV": 0.18, "0 to 0.3 eV": 0.56, "0 to 1.5 eV": 0.44}, "shares_at_the_fermi_level_percent": {"La 5d": 28, "P 3p": 28, "Pd 4d": 11, "La 4f": 7, "Cu 3d": 4, "the rest": 21}, "states_at_the_fermi_level_per_eV_per_atom_of_its_element": {"La 5d": 0.46, "La 4f": 0.12, "Pd 4d": 0.18, "Cu 3d": 0.073, "P 3p": 0.23}}, "structure": {"cell": {"a": 4.152, "c": 9.921}, "sites": [["La", "2a", 0, 0, 0], ["Pd", "2c", 0, 0.5, 0.25], ["Cu", "2d", 0, 0.5, 0.75], ["P", "4e", 0, 0, 0.3833]], "relaxed_in": "r²SCAN", "starting_structure": "a calculated one from the Alexandria database"}, "ground_state": {"method": "r²SCAN", "program": "our DFT code", "energy_above_hull_meV_per_atom": 42, "magnetic_order": "none"}, "notes_on_the_results": {"notes": ["Part of La 5d lies far down, among the s bands, which pull its lower mark down to −10.1 eV, so that isn't given as a value.", "Within 1.5 eV of the Fermi level the density of states, per eV and atom and averaged over about 0.1 eV, is highest (0.77) at the upper end of that range. Within 1.5 eV of the Fermi level it is lowest (0.16) at −0.20 eV."]}, "run_times": {"this_property": ["Our DFT code, r²SCAN single point with density of states (5 atoms, 9×9×9 k-mesh, 17×17×17 k-mesh for the density of states): 48 s on 4 vCPUs (AMD EPYC)."]}}